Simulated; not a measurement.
{"formula": "HgGaPaCl6", "space_group": "P-31c", "property": "relaxed structure and formation energy", "method": {"name": "r²SCAN+rVV10", "program": "dft", "known_error": "On compounds of Pa to Cm in our tests, with or without rVV10, it missed over 50 measured formation enthalpies by 0.07 to 0.08 eV per atom and 147 volumes by 2.2% on average. Its competing phases and elements may have used any of our builds. Put on one zero, their energies agreed within 0.13 meV per atom in nine of ten, but about one magnetic run in fifty ended in another state."}, "notes": ["The values with spin–orbit coupling rest on a further run, with no atom moved. All the others leave it out. With Pa to Cm we haven't tested the coupling's effect on the formation energy against measurement, and it can differ much between functionals and between programs.", "The hull is built from a list of measured and predicted phases of these elements, in the same method. Most of those were relaxed by a learned potential and then loosely by DFT, which in a few left the potential's cell as it was.", "In our tests the cohesive energies of Th to Cm missed by up to 1 eV per atom.", "Our list of phases has no other structure of this formula, so none was compared.", "Few compounds of Pa have been made, so a missing competing phase is likelier than usual.", "Protactinium has no stable isotope, so this crystal is radioactive.", "Where empty 5f levels set the gap, that in r²SCAN+rVV10 can be far narrower than a hybrid functional's, and we haven't tested it against measurement.", "With spin–orbit coupling a gap in r²SCAN+rVV10 is usually too narrow, so it needn't be nearer the real one than the gap without."], "caution": "Some of these results are doubtful; see the notes after them.", "structure": {"cell": {"a": 7.502, "c": 12.62}, "sites": [["Hg", "2b", 0, 0, 0], ["Ga", "2c", "1/3", "2/3", 0.25], ["Pa", "2d", "2/3", "1/3", 0.25], ["Cl", "12i", 0.0394, 0.4042, 0.6333]], "relaxed_in": "r²SCAN+rVV10", "before_relaxation": {"source": "a calculated one from the Alexandria database", "space_group": "P-31c", "cell": {"a": 7.492, "c": 16.96}, "sites": [["Hg", "2b", 0, 0, 0], ["Ga", "2c", "1/3", "2/3", 0.25], ["Pa", "2d", "2/3", "1/3", 0.25], ["Cl", "12i", 0.0434, 0.3937, 0.664]]}}, "values": {"formation_energy_eV_per_atom": -1.544, "energy_above_hull_meV_per_atom": 150, "cohesive_energy_eV_per_atom": 3.6, "band_gap_eV": 0.95, "gap_is_direct": true, "least_direct_gap_eV": 0.95, "density_g_per_cm3": 3.86, "volume_Å3_per_atom": 34.17, "magnetic_order": "none", "formation_energy_with_spin_orbit_eV_per_atom": -1.543, "band_gap_with_spin_orbit_eV": 0.79, "least_direct_gap_with_spin_orbit_eV": 0.81, "dimensions_of_bonding": 3, "is_polar": false, "nearest_neighbours_Å": {"Pa–Cl": 2.56, "Ga–Cl": 2.96, "Hg–Cl": 3.35}, "neighbours": {"Hg": "6 Cl at 3.35 Å [HgCl₆ octahedron, angles 83 to 97°]", "Ga": "6 Cl at 2.96 Å", "Pa": "6 Cl at 2.56 Å [PaCl₆ octahedron, angles 84 to 97°]", "Cl": "1 Pa at 2.56 Å, 1 Ga at 2.96 Å and 1 Hg at 3.35 Å"}, "lowest_mixture_of_other_formulas": [{"formula": "PaCl4", "space_group": "I4_1/amd", "share_of_atoms": 0.556, "formation_energy_eV_per_atom": -2.295, "structure_is_from": "the Materials Project"}, {"formula": "GaCl2", "space_group": "C2/m", "share_of_atoms": 0.333, "formation_energy_eV_per_atom": -1.258, "structure_is_by_analogy": true}, {"formula": "Hg", "share_of_atoms": 0.111}], "energy_above_that_mixture_meV_per_atom": 150}, "notes_on_the_results": {"notes": ["DFT reaches this structure both by itself and after a learned potential has taken the relaxation's first steps. No distortion of lower symmetry was looked for, except any that an order of spins or orbitals brings, so the crystal may be unstable against one.", "The crystal's relaxation moved far from the starting structure.", "Through its 6 Cl, Hg shares corners with 6 Ga and 6 Pa. Through its 6 Cl, Ga shares edges with 3 Pa, and corners with 6 Hg. Through its 6 Cl, Pa shares edges with 3 Ga, and corners with 6 Hg.", "The crystal's strongest bonds, judged by their lengths, formed layers before its relaxation, and now form a three-dimensional network. A bond that joins them, Hg–Cl, has shortened from 3.95 to 3.35 Å.", "The formation energy is relative to solid Hg, α-Ga, tetragonal Pa and Cl₂ molecules.", "The GaCl₂ in the mixture lies 30 meV per atom below a measured form, which is in space group Pnna (COD 2107309).", "No moments survive from a start with parallel spins.", "The band gap is direct, at Γ. The conduction bands are as low at M, to within 0.01 eV."]}, "run_times": {"relaxation_and_ground_state": ["The learned potential PET-MAD, first guess at the structure, which DFT may not use (18 atoms): 13 s on 4 vCPUs (Intel Xeon).", "r²SCAN+rVV10 single point, 3 runs (18 atoms): from 18 s (32 k-points) to 32 s (18 k-points, spin-polarised) on 4 vCPUs (Intel Xeon), summing to 80 s.", "r²SCAN+rVV10 single point, 2 runs (18 atoms, 96 k-points): 6 to 10 s each on 16 vCPUs.", "r²SCAN+rVV10 relaxation, 5 runs (18 atoms): from 9 s (18 k-points, 2 steps) to 23 s (12 k-points, 10 steps) on 16 vCPUs (Intel Xeon), summing to 78 s.", "r²SCAN+rVV10 single point with band energies, 2 runs (18 atoms, 48 k-points): 14 s (bands at 21 k-points) and 21 s (bands at 51 k-points) on 16 vCPUs (Intel Xeon).", "r²SCAN+rVV10+SOC single point with band energies, 2 runs (18 atoms, 32 k-points): 11 s (with a search for the band edges over many further k-points) and 17 s (bands at 10 k-points) on 16 vCPUs (AMD EPYC).", "Together these used 48 vCPU-minutes."]}}